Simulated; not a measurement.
{"formula": "CrSnS2", "space_group": "R-3m", "property": "band gap", "method": {"name": "HSE06, without phonons or spin–orbit coupling", "program": "dft", "known_error": "In our tests HSE06 left no gap in two magnets that are measured to have one of about 1 eV or more."}, "notes": ["The calculation keeps the crystal's symmetry, so it could miss a gap that needs orbitals or charges to order, or atoms to pair.", "The remaining notes are on the crystal's structure and ground state.", "Without a U, r²SCAN can turn an insulating sulfide or selenide with moments into a metal, as r²SCAN did GaV₄S₈ in our tests, though most such metals had no gap in HSE06 either.", "r²SCAN can give a metal moments that are too large, or that the real one lacks, and can choose the wrong order."], "caution": "The crystal's structure or ground state is in some doubt; see the notes after the results.", "values": {"band_gap_eV": 0.0}, "structure": {"cell": {"a": 3.453, "c": 24.273}, "sites": [["Cr", "3a", 0, 0, 0], ["Sn", "3b", 0, 0, 0.5], ["S", "6c", 0, 0, 0.3871]], "relaxed_in": "r²SCAN", "starting_structure": "a calculated one from the Alexandria database"}, "ground_state": {"method": "r²SCAN", "program": "dft", "energy_above_hull_meV_per_atom": 38, "band_gap_eV": 0.0, "band_gap_with_spin_orbit_eV": 0.0, "magnetic_order": "antiferromagnetic"}, "notes_on_the_results": {"notes": ["The remaining notes are on the crystal's structure and ground state.", "In its magnetic order, a distortion strains the crystal by up to 0.5% and shifts atoms by up to 0.03 Å, which is averaged out in the structure that is given."]}, "run_times": {"this_property": ["HSE06 single point with band energies (16 atoms, 60 k-points, bands at 7 k-points, spin-polarised): 2.2 min on 16 vCPUs (AMD EPYC).", "HSE06 single point with band energies (16 atoms, 60 k-points, bands at 7 k-points, spin-polarised): 56 s on 32 vCPUs (AMD EPYC).", "PBEsol+U single point, 6 runs (16 atoms, 10 k-points, spin-polarised): 5 to 9 s each on 4 vCPUs (AMD EPYC), summing to 44 s.", "PBEsol+U search for the lowest filling of the orbitals (16 atoms, 10 k-points, spin-polarised, light settings): 5 s on 4 vCPUs (AMD EPYC).", "Together these used 68 vCPU-minutes."]}}